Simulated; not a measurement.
{"material": "amorphous SiO₂/largely crystalline HfO₂ with an oxide layer of 50% Al and 50% Ta, at 10.9×10¹⁴ cations/cm²", "family": "thinner and thicker dipole layers between amorphous silica and largely crystalline hafnia", "design": {"dopant": "Ta", "codopant": "Al", "share": 50, "cations": 12}, "added_cations_1e14_per_cm2": {"Al": 5.44, "Ta": 5.44}, "method": "Learned potentials made this structure. NEP89 quenched the two films, and PET-MAD relaxed them, and then, with every mass set to 25 u, melted the middle of the stack at 5000 K, held it at 3200 K for 4.5 ps, cooled it to 1400 K in 9 ps and then to 100 K, and relaxed it. r²SCAN at 500 eV (PAW, Γ point, dipole correction) then relaxed it for up to 12 steps, towards 0.12 eV/Å. Atoms tagged 0 stayed where the potentials put them, and those tagged 2 moved as one body. The undoped stacks' and crystalline oxides' values were calculated beforehand in the DFT code, with the same PAW files. A threshold shift is the vacuum step of a blank, which is the same stack with a layer of HfO₂, less this stack's. The blank's layer has as many cations as this one. What HSE06 adds to the blank is taken from a blank with eight. No cell was tested for whether bonds still join the silica to the hafnia.", "check_against_measurements": "At this dose the method failed its check. With La, Al and Y, mean shifts from the blank were 0.37 V off, where predicting no shift gives 0.29, though the three came out in the measured order. From the stack with no layer, which wasn't the check's zero, they were 0.20 V off. The measured values were interpolated or scaled from other doses, and the other elements and quantities are unchecked at this one. Measured with Al alone, in other stacks: +40 mV for each 10¹⁴/cm² (Suarez-Segovia et al., IEEE Electron Device Letters), and +0.12 V for 0.56 nm of its oxide (Zheng et al., IEEE Transactions on Electron Devices, 2022). Measured with Ta alone, in other stacks: about +0.1 V from a cap of unknown dose (Sato et al., VLSI Symposium 2008).", "limits": "There is no silicon channel, gate metal or fixed charge, and the layer was put at the interface by hand. The potentials have no explicit long-range electrostatics. PET-MAD's energies favour large dipoles more than r²SCAN's do, so it probably exaggerates differences between layers. The slab's free faces can set its gap. The melt's height is fixed by an assumed volume for each oxide, which the added thickness mostly repeats.", "note": "This is one small glass. Its step scatters from glass to glass by 0.6 to 1.2 V, depending on the layer, so only the mean of many is a prediction. A state's shares are as the DFT code divides it among the atoms, and another division would give other shares.", "zero_of_the_shifts": "The blank only adds HfO₂ to HfO₂, which should shift nothing, yet its vacuum step lies 0.41 ± 0.05 V from that of the stack with no layer, for an unknown cause. So the zero of these shifts is unsure by about that much, and those from the blank were mostly more negative than the measured ones.", "threshold_shift_of_all_cells_V": {"mean": 0.024, "standard_error": 0.073, "cells": 128, "mean_from_the_stack_with_no_layer": 0.434}, "r2SCAN": {"vacuum_step_hafnia_less_silica_eV": -1.673, "slab_gap_eV": 4.292, "highest_filled_state_shares": {"Si": 0.0, "O": 0.95, "Hf": 0.04, "Al": 0.0, "Ta": 0.0}, "lowest_empty_state_shares": {"Si": 0.0, "O": 0.36, "Hf": 0.04, "Al": 0.01, "Ta": 0.6}, "threshold_shift_V": 0.149, "largest_force_left_eV_per_angstrom": 0.108, "dopants": {"Al": {"effective_coordination_number": 3.78, "oxygen_bond_angstrom": 1.753, "share_of_its_oxygens_on_Si": 0.32, "share_of_its_oxygens_on_Hf": 0.32}, "Ta": {"effective_coordination_number": 4.56, "oxygen_bond_angstrom": 1.909, "share_of_its_oxygens_on_Si": 0.13, "share_of_its_oxygens_on_Hf": 0.43}}, "Si_O_Si_bridges": 43, "oxygens_on_one_Si": 10, "O_O_bonds": 0}, "structure_from_the_learned_potentials": {"cell_angstrom": [10.5, 10.5, 30.0], "elements": "Si O O O O O O O O O Si Si O Si O O O O O Si O O Si Si Si O O Si O O O O O Si Si Si Si O O O Si O Si O O Si O Si O O O O O O O Si Si O O Si O Si Si O O Si O O O O O Si Hf Hf O Hf Hf O O O Hf O Hf O O O O O O O O O O O Hf Hf O O O O O O O O O O O Hf O O O Hf O Hf Hf O Hf O O Hf O Hf Hf O O Hf O O Hf O O Hf Hf O Hf O O O Hf O Hf O O Hf O O Al O Ta O Ta Ta O O Ta O O O Ta Ta O Al O O Al O O Al O O Al O O O O O O O Al O", "tags": "010010000000111110100001100110100011110101010110101010110010011000011110111212122212222222211122112221121221121212111212122211122111212111121221111111111111111111111111111111111111", "positions_angstrom": [[1.001, 0.464, 6.012], [0.467, 9.301, 9.949], [0.733, 9.462, 5.386], [10.414, 1.648, 5.671], [2.441, 1.165, 10.473], [9.079, 9.995, 8.35], [3.467, 5.588, 7.225], [7.79, 6.24, 5.024], [2.524, 7.428, 5.399], [0.857, 7.606, 7.337], [3.625, 1.691, 6.476], [9.263, 5.832, 5.607], [8.829, 2.017, 12.5], [3.975, 0.921, 10.872], [6.802, 3.641, 12.231], [9.17, 4.448, 11.398], [8.145, 6.825, 10.961], [1.061, 4.887, 7.574], [0.756, 1.115, 12.354], [0.24, 6.236, 7.967], [2.949, 3.075, 6.963], [9.174, 3.035, 7.704], [0.988, 7.881, 5.735], [8.956, 5.59, 10.274], [2.435, 4.206, 11.0], [4.939, 6.402, 5.076], [7.831, 2.153, 5.646], [9.792, 0.834, 13.044], [10.323, 6.193, 9.561], [4.55, 7.909, 7.156], [4.873, 1.909, 9.898], [6.599, 3.22, 7.704], [0.977, 0.293, 7.618], [2.572, 4.368, 7.837], [8.153, 3.145, 11.567], [0.032, 10.449, 8.9], [1.859, 6.702, 12.78], [7.481, 9.14, 10.219], [10.41, 6.859, 5.015], [5.999, 8.015, 12.022], [3.802, 6.824, 6.191], [7.89, 2.537, 10.058], [9.294, 2.764, 6.08], [7.985, 4.928, 9.169], [5.089, 1.95, 5.808], [6.824, 7.734, 10.676], [2.912, 4.257, 9.435], [7.906, 3.385, 8.681], [1.05, 3.37, 10.958], [3.947, 0.714, 7.71], [4.299, 1.02, 12.434], [9.305, 6.053, 7.231], [10.438, 1.318, 9.781], [6.349, 5.993, 7.186], [2.282, 5.699, 11.58], [3.81, 2.339, 13.251], [7.565, 9.588, 8.68], [6.233, 4.165, 5.25], [3.162, 7.652, 13.198], [6.339, 5.727, 5.58], [6.504, 0.295, 8.454], [5.018, 0.614, 8.894], [1.012, 1.759, 10.897], [2.498, 0.951, 5.564], [7.126, 8.416, 7.661], [6.422, 2.822, 6.117], [9.533, 4.225, 5.355], [0.682, 7.668, 12.319], [5.829, 7.18, 9.512], [3.348, 3.386, 12.087], [4.463, 10.067, 10.067], [5.906, 7.376, 7.892], [1.867, 2.972, 20.856], [8.645, 3.116, 20.724], [2.702, 3.708, 16.453], [8.777, 7.079, 24.557], [6.858, 5.42, 19.437], [1.773, 8.334, 22.972], [3.396, 4.324, 21.269], [1.777, 0.359, 23.167], [3.526, 9.746, 23.456], [5.276, 8.334, 22.974], [0.379, 6.557, 15.678], [0.029, 5.93, 24.98], [3.526, 3.123, 24.927], [8.776, 5.607, 23.171], [0.026, 8.369, 24.929], [5.274, 3.083, 22.971], [7.022, 3.122, 24.926], [7.026, 8.372, 24.932], [3.527, 0.683, 24.981], [10.475, 6.984, 20.708], [5.187, 5.774, 13.243], [5.726, 7.211, 15.358], [3.526, 4.494, 23.456], [0.026, 9.744, 23.459], [1.703, 4.266, 19.137], [7.08, 9.464, 21.391], [0.027, 3.121, 24.925], [7.025, 0.682, 24.985], [1.777, 3.084, 22.971], [8.454, 9.168, 19.259], [0.039, 3.694, 21.298], [3.527, 5.932, 24.983], [3.634, 1.803, 20.929], [8.775, 8.334, 22.974], [5.278, 0.358, 23.167], [7.105, 0.245, 19.779], [7.414, 5.92, 17.57], [5.275, 5.608, 23.168], [9.368, 9.882, 12.474], [7.026, 9.744, 23.461], [1.498, 1.321, 19.684], [1.778, 7.079, 24.554], [5.366, 2.885, 20.805], [8.962, 4.958, 19.636], [5.342, 8.116, 20.856], [8.775, 0.358, 23.172], [1.652, 8.044, 16.16], [5.277, 1.829, 24.554], [7.237, 6.981, 20.769], [8.776, 1.83, 24.556], [5.276, 7.079, 24.557], [7.024, 5.933, 24.981], [0.088, 9.45, 21.32], [3.633, 0.431, 19.437], [7.041, 1.744, 21.161], [0.027, 0.682, 24.981], [1.777, 1.831, 24.554], [1.866, 6.975, 19.099], [3.416, 9.604, 21.298], [1.811, 8.345, 20.808], [7.025, 4.495, 23.456], [9.143, 1.39, 19.718], [0.027, 4.495, 23.455], [5.464, 1.556, 19.144], [5.095, 4.312, 19.387], [7.631, 8.625, 16.428], [8.883, 8.199, 20.956], [1.779, 5.609, 23.164], [0.004, 5.973, 18.943], [3.522, 8.373, 24.926], [8.775, 3.084, 22.972], [3.556, 5.645, 19.569], [3.309, 1.241, 17.531], [4.401, 9.008, 16.981], [6.071, 4.295, 13.622], [9.077, 6.836, 15.032], [2.878, 7.97, 17.528], [5.524, 0.975, 16.0], [6.748, 2.223, 17.392], [3.872, 2.315, 16.106], [8.233, 2.292, 16.296], [2.906, 1.786, 14.487], [5.948, 9.627, 16.114], [7.134, 4.87, 14.894], [2.404, 9.304, 18.936], [1.382, 5.93, 14.122], [5.0, 7.576, 13.534], [7.395, 6.429, 15.817], [6.96, 4.302, 21.298], [0.052, 1.061, 18.715], [0.35, 5.091, 17.021], [5.311, 9.619, 19.546], [10.402, 8.919, 11.516], [9.971, 0.865, 14.627], [0.297, 2.28, 17.371], [9.725, 1.376, 16.22], [5.384, 3.353, 16.78], [5.534, 9.398, 14.328], [8.965, 8.983, 17.592], [3.529, 6.266, 17.491], [9.912, 7.45, 17.694], [7.394, 3.243, 18.862], [7.124, 0.271, 17.682], [9.948, 10.463, 17.38], [5.26, 6.788, 19.324], [3.487, 7.054, 21.049], [1.33, 3.688, 17.454], [4.907, 3.094, 14.188]]}, "structure_after_r2SCAN": {"cell_angstrom": [10.5, 10.5, 30.0], "elements": "Si O O O O O O O O O Si Si O Si O O O O O Si O O Si Si Si O O Si O O O O O Si Si Si Si O O O Si O Si O O Si O Si O O O O O O O Si Si O O Si O Si Si O O Si O O O O O Si Hf Hf O Hf Hf O O O Hf O Hf O O O O O O O O O O O Hf Hf O O O O O O O O O O O Hf O O O Hf O Hf Hf O Hf O O Hf O Hf Hf O O Hf O O Hf O O Hf Hf O Hf O O O Hf O Hf O O Hf O O Al O Ta O Ta Ta O O Ta O O O Ta Ta O Al O O Al O O Al O O Al O O O O O O O Al O", "tags": "010010000000111110100001100110100011110101010110101010110010011000011110111212122212222222211122112221121221121212111212122211122111212111121221111111111111111111111111111111111111", "positions_angstrom": [[1.001, 0.464, 6.012], [0.458, 9.268, 9.933], [0.733, 9.462, 5.386], [10.414, 1.648, 5.671], [2.373, 1.075, 10.556], [9.079, 9.995, 8.35], [3.467, 5.588, 7.225], [7.79, 6.24, 5.024], [2.524, 7.428, 5.399], [0.857, 7.606, 7.337], [3.625, 1.691, 6.476], [9.263, 5.832, 5.607], [8.646, 1.998, 12.522], [3.932, 0.871, 10.868], [6.705, 3.71, 12.195], [9.125, 4.429, 11.421], [8.164, 6.832, 10.952], [1.061, 4.887, 7.574], [0.631, 1.275, 12.402], [0.24, 6.236, 7.967], [2.949, 3.075, 6.963], [9.174, 3.035, 7.704], [0.988, 7.881, 5.735], [8.963, 5.574, 10.283], [2.406, 4.197, 10.97], [4.939, 6.402, 5.076], [7.831, 2.153, 5.646], [9.681, 0.86, 13.031], [10.327, 6.174, 9.564], [4.55, 7.909, 7.156], [4.813, 1.88, 9.904], [6.599, 3.22, 7.704], [0.977, 0.293, 7.618], [2.572, 4.368, 7.837], [8.059, 3.16, 11.571], [0.033, 10.432, 8.898], [1.748, 6.679, 12.769], [7.462, 9.132, 10.22], [10.41, 6.859, 5.015], [5.996, 7.954, 12.031], [3.802, 6.824, 6.191], [7.847, 2.543, 10.059], [9.294, 2.764, 6.08], [7.996, 4.927, 9.167], [5.089, 1.95, 5.808], [6.822, 7.717, 10.677], [2.935, 4.273, 9.428], [7.906, 3.385, 8.681], [1.024, 3.373, 10.847], [3.947, 0.714, 7.71], [4.287, 0.984, 12.425], [9.305, 6.053, 7.231], [10.407, 1.288, 9.789], [6.349, 5.993, 7.186], [2.223, 5.665, 11.599], [3.733, 2.29, 13.221], [7.565, 9.588, 8.68], [6.233, 4.165, 5.25], [3.036, 7.657, 13.156], [6.339, 5.727, 5.58], [6.504, 0.295, 8.454], [5.01, 0.597, 8.898], [0.961, 1.764, 10.906], [2.498, 0.951, 5.564], [7.126, 8.416, 7.661], [6.422, 2.822, 6.117], [9.533, 4.225, 5.355], [0.554, 7.601, 12.266], [5.832, 7.162, 9.511], [3.282, 3.336, 12.055], [4.443, 10.034, 10.049], [5.906, 7.376, 7.892], [1.599, 2.916, 20.854], [8.381, 3.072, 20.712], [2.426, 3.631, 16.382], [8.499, 7.015, 24.555], [6.587, 5.377, 19.431], [1.495, 8.269, 22.971], [3.108, 4.273, 21.27], [1.499, 0.294, 23.166], [3.248, 9.681, 23.454], [4.998, 8.269, 22.973], [0.192, 6.522, 15.657], [-0.249, 5.865, 24.979], [3.248, 3.058, 24.926], [8.498, 5.542, 23.169], [-0.252, 8.305, 24.928], [4.996, 3.018, 22.969], [6.744, 3.057, 24.925], [6.748, 8.307, 24.93], [3.249, 0.618, 24.979], [10.199, 6.924, 20.684], [5.03, 5.751, 13.228], [5.552, 7.171, 15.321], [3.248, 4.43, 23.454], [-0.252, 9.68, 23.457], [1.449, 4.195, 19.115], [6.81, 9.41, 21.388], [-0.251, 3.056, 24.924], [6.747, 0.618, 24.984], [1.499, 3.02, 22.97], [8.205, 9.108, 19.265], [-0.229, 3.651, 21.287], [3.249, 5.867, 24.982], [3.373, 1.759, 20.91], [8.497, 8.269, 22.973], [5.0, 0.293, 23.165], [6.851, 0.188, 19.784], [7.16, 5.896, 17.574], [4.997, 5.544, 23.166], [9.356, 9.902, 12.414], [6.748, 9.68, 23.459], [1.233, 1.264, 19.686], [1.5, 7.014, 24.553], [5.107, 2.831, 20.802], [8.694, 4.919, 19.626], [5.06, 8.069, 20.853], [8.497, 0.293, 23.17], [1.421, 8.034, 16.166], [4.999, 1.765, 24.553], [6.96, 6.929, 20.763], [8.498, 1.765, 24.554], [4.998, 7.015, 24.555], [6.746, 5.868, 24.979], [-0.185, 9.389, 21.319], [3.376, 0.391, 19.42], [6.778, 1.691, 21.159], [-0.251, 0.617, 24.98], [1.499, 1.766, 24.553], [1.598, 6.927, 19.102], [3.144, 9.55, 21.301], [1.54, 8.295, 20.802], [6.747, 4.43, 23.454], [8.883, 1.349, 19.71], [-0.251, 4.43, 23.454], [5.214, 1.512, 19.132], [4.828, 4.269, 19.4], [7.418, 8.569, 16.441], [8.611, 8.126, 20.962], [1.501, 5.544, 23.163], [-0.248, 5.91, 18.919], [3.244, 8.308, 24.925], [8.497, 3.019, 22.971], [3.286, 5.596, 19.576], [3.056, 1.2, 17.517], [4.191, 8.931, 16.962], [5.931, 4.283, 13.602], [8.895, 6.807, 15.008], [2.643, 7.924, 17.529], [5.276, 0.913, 16.015], [6.486, 2.162, 17.396], [3.634, 2.262, 16.082], [7.983, 2.215, 16.311], [2.783, 1.724, 14.413], [5.734, 9.569, 16.113], [6.964, 4.832, 14.91], [2.164, 9.247, 18.939], [1.256, 5.937, 14.126], [4.881, 7.558, 13.483], [7.215, 6.401, 15.817], [6.691, 4.25, 21.293], [-0.208, 1.019, 18.712], [0.131, 5.05, 16.989], [5.046, 9.576, 19.553], [10.304, 8.863, 11.457], [9.792, 0.842, 14.625], [0.039, 2.236, 17.374], [9.486, 1.32, 16.217], [5.125, 3.299, 16.786], [5.387, 9.37, 14.308], [8.737, 8.927, 17.606], [3.235, 6.199, 17.486], [9.673, 7.397, 17.683], [7.126, 3.2, 18.863], [6.869, 0.204, 17.687], [9.702, 10.412, 17.384], [4.975, 6.751, 19.319], [3.209, 7.003, 21.055], [1.087, 3.634, 17.428], [4.801, 3.054, 14.173]]}, "run_times": ["melt and quench of 2 cells with the learned potential PET-MAD, 64 runs (180 atoms): 3,320 to 6,117 s each on 4 vCPUs (AMD EPYC, Intel Xeon).", "r²SCAN relaxation, 128 runs (180 atoms): 128 to 906 s each on 16 vCPUs (AMD EPYC, Intel Xeon).", "HSE06 single point, 4 runs (180 atoms): 454 to 671 s each on 16 vCPUs (AMD EPYC)."]}